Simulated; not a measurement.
{"subject": "Segregation of B in place of Si to the coincidence interface of tetragonal MoSi2(110) with TiN(001)", "series": ["Guests in place of Si at the coincidence interface of tetragonal MoSi2(110) with TiN(001), in which the guest changes", "B in place of Si at the interfaces of MoSi2 (C11b), in which the other material or the faces that meet changes"], "method": "Plane-wave PAW r²SCAN, at a cutoff of 510 eV, with no spin–orbit coupling, zero-point energy or entropy. The periodic cell has 204 sites and one guest for every 1.06 nm² of the interface, 9.0 Å from its images. Its size is fixed, and its second interface, whose atoms are held, is 13.7 Å away across the MoSi2. The learned potential PET-MAD proposed forms at the interface from 59 starts. r²SCAN relaxed 7 of those forms, mostly the likeliest to be lowest. The perfect crystal, in a cell of 81 sites, was searched likewise. Throughout, the perfect crystal included, the guest replaces one Si atom. It may prefer another sort of site, which isn't compared here. A guest beside a vacancy wasn't tried, and a large one may lie lower there. Nor was it tried on the sites of the TiN or inside that, where it may lie lower. Relaxations ran to 0.015 eV/Å, looser than the program's default, on 4 k-points with a Gaussian smearing of 0.25 eV. Each energy is a single point on 22 k-points, at a smearing of 0.15 eV, with a search for lower electronic states, extrapolated to no smearing. In those the program solves a few k-points and interpolates to the rest, which isn't its default, and the search's trials take a coarser mesh. The other cells' meshes are about as dense. The other methods are such single points on r²SCAN's lowest structures, scaled to their own volume of MoSi2: PBEsol (480 eV, lengths × 0.9978) and RPBE (480 eV, lengths × 1.0101). Neighbours are an element's atoms up to 1.25 times as far as its nearest. A segregation energy is a form's energy less that of the guest's lowest form in the perfect crystal, so a negative one means that the interface binds it. The perfect crystal's lowest form was also relaxed in r²SCAN in a cell of 432 sites. That changes its lowest energy by -0.05 eV in r²SCAN, -0.03 eV in PBEsol and -0.04 eV in RPBE, and the segregation energies count from there. Whether the guest would dissolve or precipitate isn't tested.", "known_errors": "In our tests on 6 cases at interfaces, twice the area moved the lowest segregation energy by 0.04 eV on average (8% of the mean size, and at most 0.11 eV), and the change in the work of separation by 0.07 eV on average (8% of the mean size, and at most 0.18 eV). Harder searches on other potentials found a form over 0.05 eV lower, in the bulk or at the interface, in none of 20 random cases, and on the faces in 4 of 20. None of those tests had a compound wire or SiO2. In MoSi2 and WSi2 a defect's energy can converge slowly with the cell's size. So a weak binding's sign may differ at a lower coverage. ", "lab_check": "Too few measurements could be compared to pass or fail our segregation energies at interfaces. Against the only one, a loosely measured enthalpy at Al's interface with Al₂O₃, r²SCAN bound the guest too weakly, by 57% of the measured size.", "clean_interface": {"method": "r²SCAN", "surface_cells_of_wire_and_partner": [6, 12], "angle_between_their_shortest_lattice_vectors_deg": 1.7, "wire_strain_percent": 0, "partner_principal_strains_percent": [2.7, -3.8], "wire_thickness_A": 13.7, "partner_thickness_A": 9.2, "wire_atoms_in_a_full_layer": 18, "wire_atoms_added_at_the_interface": 0, "wires_outer_layers": [{"atoms": 18, "spacing_from_the_partners_first_layer_A": 2.57}], "pairs_across_the_interface": {"Mo-N": {"shortest_A": 2.45, "within_2.7_A": {"pairs_per_nm2": 3.8, "mean_A": 2.54}}, "Mo-Ti": {"shortest_A": 2.78, "within_3.77_A": {"pairs_per_nm2": 16.9, "mean_A": 3.21}}, "Si-N": {"shortest_A": 2.71}, "Si-Ti": {"shortest_A": 2.65, "within_3.25_A": {"pairs_per_nm2": 18.8, "mean_A": 2.9}}}, "work_of_separation_J_m2": 1.18, "work_of_parting_one_layer_within_the_wire_J_m2": 3.23, "found_by": "learned potentials' searches over translations and the number of the wire's formula units, with the lowest forms relaxed in r²SCAN. The orientation and termination were chosen, and the interface was kept sharp."}, "in_the_perfect_crystal": [{"form": "in place of Si", "r²SCAN": {"site_without_the_guest": {"neighbours": "9 Si at a mean 2.88 Å and 5 Mo at a mean 2.60 Å", "Voronoi_volume_A3": 13.4}, "guest_to_neighbours_A": {"Si": [2.38, 2.61, 2.61, 2.61, 2.62], "Mo": [2.51, 2.51, 2.51, 2.51, 2.77]}, "guest_Voronoi_volume_A3": 12.7, "largest_move_of_the_host_A": 0.09, "guest_Bader_charge_e": -0.56}}], "at_the_interface": [{"form": "in place of Si, 1.4 Å from the plane", "such_places_per_nm2": 1.88, "r²SCAN": {"site_without_the_guest": {"neighbours": "4 Mo at a mean 2.55 Å, 5 Si at a mean 2.69 Å, 1 Ti at a mean 2.65 Å and 4 N at a mean 3.44 Å", "Voronoi_volume_A3": 13.7}, "guest_to_neighbours_A": {"Ti": [2.27], "Mo": [2.3, 2.4, 2.56, 2.67], "Si": [2.34, 2.39, 2.49, 2.86]}, "guest_Voronoi_volume_A3": 11.7, "largest_move_of_the_host_A": 0.49, "guest_Bader_charge_e": -0.88, "segregation_energy_eV": -0.91}}, {"form": "off its site, on the plane, with one Si site left empty 3.2 Å away", "such_places_per_nm2": 1.88, "r²SCAN": {"site_without_the_guest": {"neighbours": "4 Si at a mean 2.59 Å, 4 Mo at a mean 2.66 Å, 1 N at a mean 2.71 Å and 3 Ti at a mean 3.23 Å", "Voronoi_volume_A3": 14.2}, "guest_off_that_site_A": 3.2, "guest_to_neighbours_A": {"N": [1.5], "Si": [2.05, 2.08]}, "guest_Voronoi_volume_A3": 10.1, "largest_move_of_the_host_A": 1.21, "guest_Bader_charge_e": -0.54, "segregation_energy_eV": -0.63}}, {"form": "in place of Si, 1.3 Å from the plane", "such_places_per_nm2": 1.88, "r²SCAN": {"site_without_the_guest": {"neighbours": "4 Si at a mean 2.62 Å, 4 Mo at a mean 2.61 Å, 2 Ti at a mean 2.79 Å and 2 N at a mean 3.02 Å", "Voronoi_volume_A3": 13.6}, "guest_off_that_site_A": 0.33, "guest_to_neighbours_A": {"Si": [2.25, 2.3, 2.69], "Mo": [2.36, 2.38, 2.41], "Ti": [2.72, 2.75], "N": [3.01, 3.02]}, "guest_Voronoi_volume_A3": 12.4, "largest_move_of_the_host_A": 0.33, "guest_Bader_charge_e": -0.75, "segregation_energy_eV": -0.41}}, {"form": "in place of Si, 0.2 Å from the plane", "such_places_per_nm2": 1.88, "r²SCAN": {"site_without_the_guest": {"neighbours": "4 Mo at a mean 2.58 Å, 6 Si at a mean 2.80 Å, 1 N at a mean 2.74 Å and 3 Ti at a mean 3.19 Å", "Voronoi_volume_A3": 13.9}, "guest_off_that_site_A": 1.41, "guest_to_neighbours_A": {"N": [1.46]}, "guest_Voronoi_volume_A3": 12.4, "largest_move_of_the_host_A": 0.28, "guest_Bader_charge_e": 0.2, "segregation_energy_eV": -0.39}}, {"form": "in place of Si, 1.3 Å from the plane", "such_places_per_nm2": 1.88, "r²SCAN": {"site_without_the_guest": {"neighbours": "6 Si at a mean 2.78 Å, 4 Mo at a mean 2.59 Å, 2 Ti at a mean 3.02 Å and 2 N at a mean 3.12 Å", "Voronoi_volume_A3": 14.0}, "guest_to_neighbours_A": {"Mo": [2.3, 2.46, 2.62, 2.65], "Si": [2.35, 2.36, 2.45, 2.86, 2.93], "Ti": [2.91, 3.44], "N": [3.1, 3.47, 3.7]}, "guest_Voronoi_volume_A3": 12.9, "largest_move_of_the_host_A": 0.12, "guest_Bader_charge_e": -0.64, "segregation_energy_eV": -0.29}}, {"form": "in place of Si, 3.5 Å from the plane (the tightest site)", "such_places_per_nm2": 1.88, "r²SCAN": {"site_without_the_guest": {"neighbours": "5 Mo at a mean 2.59 Å and 8 Si at a mean 2.81 Å", "Voronoi_volume_A3": 13.2}, "guest_to_neighbours_A": {"Mo": [2.35, 2.45, 2.51, 2.62, 2.8], "Si": [2.42, 2.45, 2.56, 2.62, 2.71]}, "guest_Voronoi_volume_A3": 12.3, "largest_move_of_the_host_A": 0.18, "guest_Bader_charge_e": -0.53, "segregation_energy_eV": -0.07}}, {"form": "off its site, on the plane, with one Si site (the roomiest) left empty 2.7 Å away", "such_places_per_nm2": 1.88, "r²SCAN": {"site_without_the_guest": {"neighbours": "5 Si at a mean 2.73 Å, 4 Mo at a mean 2.64 Å, 2 Ti at a mean 2.93 Å and 3 N at a mean 3.30 Å", "Voronoi_volume_A3": 14.2}, "guest_off_that_site_A": 2.74, "guest_to_neighbours_A": {"N": [1.38]}, "guest_Voronoi_volume_A3": 10.2, "largest_move_of_the_host_A": 0.26, "guest_Bader_charge_e": -0.02, "segregation_energy_eV": 0.1}}], "lowest_form": {"segregation_energy_eV": {"r²SCAN": -0.91, "PBEsol": -0.82, "RPBE": -0.83}, "agreement": "The methods agree on the sign. In r²SCAN, PBEsol and RPBE the interface binds the guest. They span 0.09 eV, or 10% of the largest."}, "cohesion": {"method": "The cell is parted between its two materials by 13 Å of vacuum, with a dipole correction, and relaxed. The change in the work of separation is the guest's energy on the faces less that in its lowest form at the interface (Rice and Wang's measure), so a positive one strengthens it and a negative one embrittles it. This is ideal brittle parting, with no plasticity, and it matters only as far as the guest gathers there. r²SCAN relaxed 5 of the potential's forms on the faces. The two materials stay joined at the cell's second interface.", "lab_check": "This sort missed its lab check, of the sign of a guest's effect on adhesion. With the guest in the lowest form that counted on either face, r²SCAN (in some cases r²SCAN+rVV10) had the right sign in 12 of 13 cases where it lowers a measured adhesion, and in 6 of 11 where it raises one (3 of 11 before we found values on oxides' faces unsound, and stopped counting them). With the guest kept on the wire's face those were 9 of 13 and 9 of 11. Most of the measurements are loose, and a bare face can be far more reactive than a real one.", "with_the_guest_on_the_face_of_the_wire": {"form": "1.0 Å beneath the outermost plane of the face of MoSi2, with one Si site left empty 1.6 Å away", "r²SCAN": {"site_without_the_guest": {"neighbours": "4 Si at a mean 2.61 Å and 4 Mo at a mean 2.61 Å"}, "guest_off_that_site_A": 1.59, "guest_to_neighbours_A": {"Si": [2.0, 2.02, 2.04], "Mo": [2.3, 2.37, 2.55, 2.63]}, "guest_Voronoi_volume_A3": 12.9, "largest_move_of_the_host_A": 0.4, "guest_Bader_charge_e": -1.7, "change_in_work_function_eV": 0.14, "segregation_energy_eV": -0.38}, "change_in_work_of_separation_eV_per_guest": {"r²SCAN": 0.53, "PBEsol": 0.75, "RPBE": 0.56}, "at_this_coverage": {"r²SCAN": {"J_m2": 0.08, "percent_of_the_clean_work": 6.8}}, "agreement": "The methods agree on the sign. In r²SCAN, PBEsol and RPBE it raises the work of separation of the interface. They span 0.22 eV, or 29% of the largest."}, "with_the_guest_on_the_face_of_the_other_material": {"form": "1.1 Å beyond the outermost plane of the face of TiN, with one Si site left empty on the other face", "r²SCAN": {"site_without_the_guest": {"neighbours": "4 Si at a mean 2.61 Å and 4 Mo at a mean 2.61 Å"}, "guest_to_neighbours_A": {"N": [1.38]}, "largest_move_of_the_host_A": 0.16, "guest_Bader_charge_e": 0.33, "change_in_work_function_eV": 0.76, "segregation_energy_eV": 1.19}, "change_in_work_of_separation_eV_per_guest": {"r²SCAN": 2.1, "PBEsol": 2.59, "RPBE": 2.17}, "at_this_coverage": {"r²SCAN": {"J_m2": 0.32, "percent_of_the_clean_work": 26.8}}, "agreement": "The methods agree on the sign. In r²SCAN, PBEsol and RPBE it raises the work of this parting, which isn't the easiest. They span 0.49 eV, or 19% of the largest."}}, "structure": {"about": "The lowest form at the interface, relaxed in r²SCAN, in Å, from the guest outwards. The interface is normal to z.", "cell": [[9.035, 0.0, 0.0], [-2.291, 11.755, 0.0], [0.0, 0.0, 22.87]], "atoms": "B 0.00 0.00 0.00; Ti 0.04 0.03 2.27; Mo 1.05 0.44 -2.00; Si 2.03 1.13 0.25; Si -1.17 -0.83 -1.91; Mo -0.09 2.39 0.10; Si -2.24 1.08 0.18; Mo 2.09 -1.44 0.32; Mo -2.19 -1.48 0.37; Si -0.02 -2.86 0.10; Si -1.22 1.80 -2.04; Si 1.08 -2.12 -2.02; N 1.45 -1.43 2.63; N -1.63 -1.49 2.63; N -1.39 1.39 2.91; N 1.61 1.46 2.88; Si 1.05 3.08 -1.99; Si 3.30 -0.83 -1.97; Mo -3.47 0.44 -1.97; Ti 3.08 0.05 2.59; Ti 0.22 2.97 2.79; Ti -0.32 -3.07 2.68; Ti -3.07 -0.01 2.70; Mo -1.21 -3.42 -2.02; Si 3.32 1.78 -1.95; Si -0.07 -0.18 -4.26; Si 2.20 3.73 0.33; Si -2.35 3.78 0.30; Si -3.42 -2.13 -1.97; Si 4.50 -0.26 0.26; Si 2.19 -4.09 0.20; Si -2.24 -4.15 0.23; Ti -2.79 2.90 2.79; Mo -0.08 2.42 -4.26; Si 2.17 1.12 -4.27; Ti 2.91 -2.96 2.69; Si -0.06 4.96 0.30; N 0.00 -0.04 4.97; Mo -1.22 4.39 -2.00; Si -2.35 1.11 -4.27; Mo 2.20 -1.49 -4.26; Si -3.49 3.06 -1.92; Mo -2.33 -1.48 -4.25; Si -0.08 -2.80 -4.27; Ti -3.28 -3.03 2.56; Mo -4.60 2.32 0.33; Mo 3.34 -3.42 -1.97; Si 4.40 -2.72 0.27; Ti 3.20 2.97 2.91; Ti 1.39 -1.49 4.84; Si 1.08 -4.77 -2.02; Ti -1.38 1.42 4.93; Ti 1.57 1.39 4.92; Ti -1.58 -1.47 4.91; Mo -0.05 -5.39 0.13; N 1.23 -4.39 2.91; N -4.42 1.55 2.76; N -1.23 4.38 2.98; N 4.43 -1.49 2.91; N 1.74 4.37 2.93; N -1.83 -4.46 2.91; N 0.18 2.89 4.93; N -0.18 -2.94 4.91; N 3.02 -0.03 4.90; N -3.01 -0.03 4.91; Mo 3.30 4.38 -1.97; Si 2.19 3.74 -4.25; Si 1.06 5.71 -1.93; Si -2.34 3.74 -4.24; Si 4.45 -0.18 -4.26; Si -3.46 -4.76 -1.97; Si 2.21 -4.09 -4.27; Si -2.31 -4.09 -4.27; N -2.82 2.90 4.93; N 2.82 -2.94 4.90; N -3.20 -2.95 4.91; N 3.19 2.91 4.94; Si -0.10 5.04 -4.24; Mo 1.05 0.46 -6.52; Si -1.22 -0.85 -6.52; Mo -4.60 2.42 -4.24; Ti -1.23 4.38 4.95; Ti 1.22 -4.40 4.93; Ti 4.42 -1.49 4.88; Si 4.44 -2.79 -4.26; N -4.22 4.39 2.93; Ti -4.41 1.44 4.96; N 4.24 -4.52 2.79; Ti -1.75 -4.38 4.94; Si -4.62 5.02 0.34; Ti 1.75 4.37 4.99; Si -1.21 1.78 -6.53; Mo -0.06 -5.40 -4.25; Si 1.07 -2.13 -6.53; Si -3.47 5.69 -1.98; Ti -2.70 5.76 2.81; Mo 4.48 -5.33 0.30; Ti 2.61 -5.87 2.77; Ti 0.02 -0.05 7.16; Si 1.03 3.08 -6.52; Si 3.31 -0.84 -6.53; N -1.40 1.42 7.13; Mo -3.47 0.46 -6.53; N 1.61 1.43 7.10; N 1.42 -1.50 7.13; N -1.59 -1.48 7.13; Mo -1.20 -3.44 -6.52; Si 3.31 1.78 -6.53; Ti 0.17 2.92 7.09; N 0.35 5.87 4.93; Si -3.45 -2.14 -6.52; Ti -3.01 -0.04 7.09; Ti -0.19 -2.94 7.12; Ti 3.01 -0.06 7.09; Ti -4.23 4.39 4.99; Ti 4.22 -4.42 4.97; Mo -1.22 4.39 -6.50; Si -3.50 3.07 -6.51; Si -4.62 5.03 -4.24; Mo 3.32 -3.44 -6.53; N -2.65 5.87 4.94; Si 1.06 -4.76 -6.53; Ti -2.78 2.93 7.10; Ti 2.83 -2.94 7.09; Mo 4.46 -5.40 -4.24; Ti 3.20 2.90 7.04; Ti -3.19 -2.92 7.09; N 3.37 5.86 4.95; N -1.23 4.39 7.10; N -4.41 1.44 7.08; N 1.23 -4.41 7.13; N 4.43 -1.49 7.08; Mo 3.30 4.39 -6.51; N 1.78 4.39 7.10; N -1.78 -4.42 7.10; Ti -5.65 5.84 2.93; Si 1.05 5.71 -6.51; Si -0.07 -0.16 -8.78; Si -3.46 -4.76 -6.53; Mo -0.09 2.40 -8.75; Si 2.15 1.13 -8.83; Mo 2.19 -1.47 -8.81; Ti 0.32 5.85 7.10; Si -2.37 1.11 -8.83; Si -0.08 -2.82 -8.78; Mo -2.35 -1.50 -8.81; N 0.09 0.01 9.32; Si -3.47 5.70 -6.51; N -4.24 4.38 7.10; N 4.24 -4.42 7.09; Ti -1.36 1.40 9.25; Ti 1.67 1.53 9.23; N 0.19 2.92 9.10; Ti -2.63 5.85 7.09; N 3.08 0.00 9.10; Ti 1.57 -1.38 9.39; Ti -1.74 -1.60 9.39; Ti 3.37 5.87 7.04; N -0.26 -2.99 9.32; Si 2.17 3.74 -8.79; Si -2.37 3.74 -8.74; N -3.02 0.02 9.33; Si 4.45 -0.18 -8.84; Si 2.22 -4.09 -8.83; N -2.79 2.93 9.14; Si -2.31 -4.11 -8.83; Si -0.08 5.04 -8.74; N 3.20 2.94 9.13; N -3.24 -2.98 9.10; Mo -4.61 2.40 -8.78; N 2.86 -3.00 9.33; Mo -0.07 -5.38 -8.75; Si 4.43 -2.80 -8.84; Ti -4.45 1.47 9.17; Ti 1.20 -4.38 9.25; Ti 1.80 4.40 9.18; Ti -1.84 -4.51 9.23; Ti -1.23 4.39 9.45; Ti 4.43 -1.49 9.58; N 0.33 5.85 9.14; Ti -4.25 4.37 9.18; Si -1.20 -0.86 -10.94; Ti 4.29 -4.45 9.17; Mo 0.96 0.47 -11.07; Si -4.62 5.04 -8.79; N -2.64 5.85 9.10; Si 1.04 -2.11 -10.94; Mo 4.46 -5.38 -8.78; Si -1.25 1.90 -11.01; Si 1.01 3.12 -11.06; Si 3.22 -0.74 -11.08; Mo -1.13 -3.45 -11.07; Mo -3.44 0.43 -11.15; Mo -1.23 4.39 -10.81; Si 3.30 1.82 -11.12; Si -3.39 -2.23 -11.08; Si -3.51 3.09 -11.07; Si 1.09 -4.88 -11.01; Mo 3.27 -3.40 -11.15; Mo 3.29 4.39 -10.91; N -5.65 5.84 9.13; Si 1.06 5.69 -11.07; Si -3.47 -4.79 -11.12; Si -3.47 5.66 -11.06"}, "run_times": ["relaxations with the learned potential PET-MAD, which propose the guest's sites, 3 runs (81 to 204 atoms): 52 to 359 s each on 16 vCPUs (AMD EPYC, Intel Xeon).", "r²SCAN relaxation, 14 runs (81 to 204 atoms): 67 to 1,467 s each on 8 vCPUs (AMD EPYC, AMD EPYC 9755, Intel Xeon).", "r²SCAN single point, with a search for lower electronic states, in the DFT code, 4 runs (81 atoms): 231 to 540 s each on 8 vCPUs (AMD EPYC, Intel Xeon).", "PBEsol stresses of the perfect crystal, for its lattice, in the DFT code (3 atoms): 20 s on 16 vCPUs (AMD EPYC).", "PBEsol single point, with a search for lower electronic states, in the DFT code, 4 runs (81 atoms): 78 to 196 s each on 8 vCPUs (AMD EPYC).", "RPBE stresses of the perfect crystal, for its lattice, in the DFT code (3 atoms): 19 s on 16 vCPUs (AMD EPYC).", "RPBE single point, with a search for lower electronic states, in the DFT code, 4 runs (81 atoms): 85 to 504 s each on 8 vCPUs (AMD EPYC, Intel Xeon).", "r²SCAN single point, with a search for lower electronic states, in the DFT code, 8 runs (204 atoms): 1,020 to 3,049 s each on 16 vCPUs (AMD EPYC, AMD EPYC 9755, Intel Xeon, Intel Xeon 6975P-C).", "PBEsol single point, with a search for lower electronic states, in the DFT code (204 atoms): 573 s on 16 vCPUs (Intel Xeon).", "PBEsol single point, with a search for lower electronic states, in the DFT code, 2 runs (204 atoms): 29 to 38 s each on one H200.", "RPBE single point, with a search for lower electronic states, in the DFT code (204 atoms): 1,010 s on 16 vCPUs (Intel Xeon).", "RPBE single point, with a search for lower electronic states, in the DFT code, 2 runs (204 atoms): 25 to 37 s each on one H200.", "r²SCAN relaxation (204 atoms): 15 s on one H200.", "r²SCAN relaxation, 6 runs (204 atoms): 257 to 775 s each on 16 vCPUs (AMD EPYC, Intel Xeon).", "r²SCAN single point, with a search for lower electronic states, in the DFT code (204 atoms): 80 s on one H200.", "r²SCAN single point, with a search for lower electronic states, in the DFT code, in which at least one calculation stopped for want of memory, 2 runs: 73 to 141 s each on 16 vCPUs (AMD EPYC, Intel Xeon 6975P-C).", "r²SCAN single point, with a search for lower electronic states, in the DFT code, 2 runs (204 atoms): 1,230 to 1,631 s each on 32 vCPUs (AMD EPYC).", "PBEsol single point, with a search for lower electronic states, in the DFT code, 4 runs (204 to 432 atoms): 21 to 44 s each on one H100.", "RPBE single point, with a search for lower electronic states, in the DFT code, 4 runs (204 to 432 atoms): 19 to 44 s each on one H100.", "rev-vdW-DF2 stresses of the perfect crystal, for its lattice, in the DFT code (3 atoms): 36 s on 16 vCPUs (Intel Xeon).", "rev-vdW-DF2 single point, with a search for lower electronic states, in the DFT code, 2 runs (81 atoms): 101 to 112 s each on 8 vCPUs (AMD EPYC).", "r²SCAN relaxation (432 atoms): 19 s on one H100.", "r²SCAN single point, with a search for lower electronic states, in the DFT code, 2 runs (432 atoms): 49 to 69 s each on one H100.", "rev-vdW-DF2 single point, with a search for lower electronic states, in the DFT code, 2 runs (432 atoms): 21 to 34 s each on one H100."]}